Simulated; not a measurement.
{"series": "added F (1 for each (1×1) cell), on bare close-packed faces of the class: metal", "what_changes": "the material, and with it the slab's cell and thickness", "about": "These values are gathered from the members' own records, and the series may have further members that aren't given here. A pair of members is compared in the methods that have both. The methods disagree on it if two put it in opposite orders, each by more than any stated margin, and it's otherwise too close to tell if one is within that margin. Signs are counted likewise. A percentage is null where the mean size is within the margin. Agreement between methods doesn't show that they're right.", "quantities": [{"quantity": "the mean energy of 1/2 F₂(g) → F(surface), in eV", "methods_and_checks": [{"for": ["bare Ag(111), at 13.9 per nm²", "bare Al(111), at 14.5 per nm²", "bare Au(111), at 13.7 per nm²", "bare Cu(111), at 18.2 per nm²", "bare Ir(111), at 15.7 per nm²", "bare Pd(111), at 15.3 per nm²", "bare Rh(111), at 16.1 per nm²", "bare Ru(0001), at 15.9 per nm²"], "about": "r²SCAN+rVV10, on the lowest structures that a search on learned potentials and DFT's relaxations found. A mean or a change counts from the starting surface. RPBE and rev-vdW-DF2 are single points on the r²SCAN+rVV10 structures and lattice, and of those only rev-vdW-DF2 has dispersion. The cell keeps the untreated lattice, so a modified layer can be strained. Energies have no zero-point, thermal or spin–orbit terms, and none is a barrier. Against measurements, r²SCAN+rVV10 overbound atoms on metals by a mean 12% of their bonds (28% for halogens), where RPBE erred by 5%, and its shifts of levels were off by 38%. Both missed our marks."}, {"for": ["bare Co(0001), at 19.0 per nm²"], "about": "r²SCAN+rVV10, on the lowest structures that a search on learned potentials and DFT's relaxations found. A mean or a change counts from the starting surface. The cell keeps the untreated lattice, so a modified layer can be strained. Energies have no zero-point, thermal or spin–orbit terms, and none is a barrier. Against measurements, r²SCAN+rVV10 overbound atoms on metals by a mean 12% of their bonds (28% for halogens), where RPBE erred by 5%, and its shifts of levels were off by 38%. Both missed our marks."}], "members": [{"member": "bare Ag(111), at 13.9 per nm²", "note": "Back bonds broken in the cell: 29. Added atoms that lie beneath a neighbour: 4. Atoms other than H, N, O, S and halogens that lie over 1.2 Å from the starting places that they best match: 6 Ag (up to 4.1 Å; 5 lifted by over 1.5 Å, and at most 2.3). New bonds among the surface's own atoms: 3 Ag–Ag.", "r²SCAN+rVV10": -2.55, "RPBE": -1.96, "rev-vdW-DF2": -2.21}, {"member": "bare Al(111), at 14.5 per nm²", "note": "Back bonds broken in the cell: 23. Added atoms that lie beneath a neighbour: 7. Atoms other than H, N, O, S and halogens that lie over 1.2 Å from the starting places that they best match: 3 Al (up to 4.2 Å; 3 lifted by over 1.5 Å, and at most 2.9).", "r²SCAN+rVV10": -4.74, "RPBE": -4.15, "rev-vdW-DF2": -4.5}, {"member": "bare Au(111), at 13.7 per nm²", "note": "Back bonds broken in the cell: 19. Added atoms that lie beneath a neighbour: 1. Atoms other than H, N, O, S and halogens that lie over 1.2 Å from the starting places that they best match: 3 Au (up to 2.3 Å; 3 lifted by over 1.5 Å, and at most 2.2). DFT also reached a lower structure, which doesn't count, as AuF₄ had come off it. The lowest that doesn't count lies 0.08 eV a cell below this one (under 1% of the first reaction's size).", "r²SCAN+rVV10": -1.78, "RPBE": -1.3, "rev-vdW-DF2": -1.57}, {"member": "bare Co(0001), at 19.0 per nm²", "note": "Back bonds broken in the cell: 29. Added atoms that lie beneath a neighbour: 7. Atoms other than H, N, O, S and halogens that lie over 1.2 Å from the starting places that they best match: 5 Co (up to 3.8 Å; 3 lifted by over 1.5 Å, and at most 3.0). New bonds among the surface's own atoms: 3 Co–Co.", "r²SCAN+rVV10": -3.41, "RPBE": -2.49, "rev-vdW-DF2": -2.68}, {"member": "bare Cu(111), at 18.2 per nm²", "note": "Back bonds broken in the cell: 24. Added atoms that lie beneath a neighbour: 7. Atoms other than H, N, O, S and halogens that lie over 1.2 Å from the starting places that they best match: 3 Cu (up to 2.9 Å; 3 lifted by over 1.5 Å, and at most 2.7).", "r²SCAN+rVV10": -2.89, "RPBE": -2.23, "rev-vdW-DF2": -2.52}, {"member": "bare Ir(111), at 15.7 per nm²", "note": "The added atoms lie on the surface, and break none of its back bonds.", "r²SCAN+rVV10": -2.62, "RPBE": -2.03, "rev-vdW-DF2": -2.4}, {"member": "bare Pd(111), at 15.3 per nm²", "note": "Back bonds broken in the cell: 22. Added atoms that lie beneath a neighbour: 2. Atoms other than H, N, O, S and halogens that lie over 1.2 Å from the starting places that they best match: 3 Pd (up to 3.7 Å; 3 lifted by over 1.5 Å, and at most 2.6). Its own record lists a doubt.", "r²SCAN+rVV10": -2.23, "RPBE": -1.68, "rev-vdW-DF2": -1.95}, {"member": "bare Rh(111), at 16.1 per nm²", "note": "Back bonds broken in the cell: 15. Added atoms that lie beneath a neighbour: 2. Atoms other than H, N, O, S and halogens that lie over 1.2 Å from the starting places that they best match: 2 Rh (up to 3.8 Å; 2 lifted by over 1.5 Å, and at most 2.3). Its own record lists a doubt.", "r²SCAN+rVV10": -2.46, "RPBE": -1.84, "rev-vdW-DF2": -2.18}, {"member": "bare Ru(0001), at 15.9 per nm²", "note": "The added atoms lie on the surface, and break none of its back bonds.", "r²SCAN+rVV10": -2.93, "RPBE": -2.21, "rev-vdW-DF2": -2.66}], "agreement": {"margin": 0.03, "RPBE against r²SCAN+rVV10": {"on_each_member's_sign": {"agree": 9, "disagree": 0}, "on_each_pair's_order": {"agree": 35, "disagree": 0, "too_close_to_tell": 1}, "mean_difference": 0.636, "mean_absolute_difference_as_percent_of_the_mean_size": 22.3, "mean_absolute_difference_in_changes_between_members_as_percent_of_their_mean_size": 14.6}, "rev-vdW-DF2 against r²SCAN+rVV10": {"on_each_member's_sign": {"agree": 9, "disagree": 0}, "on_each_pair's_order": {"agree": 34, "disagree": 0, "too_close_to_tell": 2}, "mean_difference": 0.327, "mean_absolute_difference_as_percent_of_the_mean_size": 11.5, "mean_absolute_difference_in_changes_between_members_as_percent_of_their_mean_size": 16.4}}}, {"quantity": "the change of the work function, in eV", "methods_and_checks": [{"for": ["bare Ag(111), at 13.9 per nm²", "bare Al(111), at 14.5 per nm²", "bare Au(111), at 13.7 per nm²", "bare Cu(111), at 18.2 per nm²", "bare Pd(111), at 15.3 per nm²", "bare Rh(111), at 16.1 per nm²"], "about": "r²SCAN+rVV10, on the lowest structures that a search on learned potentials and DFT's relaxations found. A mean or a change counts from the starting surface. RPBE and rev-vdW-DF2 are single points on the r²SCAN+rVV10 structures and lattice, and of those only rev-vdW-DF2 has dispersion. The cell keeps the untreated lattice, so a modified layer can be strained. Energies have no zero-point, thermal or spin–orbit terms, and none is a barrier. Against measurements, r²SCAN+rVV10 overbound atoms on metals by a mean 12% of their bonds (28% for halogens), where RPBE erred by 5%, and its shifts of levels were off by 38%. Both missed our marks. A rebuilt layer's shift of levels depends on the structure that its search ended in, which all the methods share. In 76 such layers a second search moved it by a mean 22% (0.24 eV) in r²SCAN+rVV10, and by up to 2 eV, with a change of sign. It moved 78 plain overlayers' shifts by a mean 4%, and seven of those by 0.05 to 0.5 eV."}, {"for": ["bare Co(0001), at 19.0 per nm²"], "about": "r²SCAN+rVV10, on the lowest structures that a search on learned potentials and DFT's relaxations found. A mean or a change counts from the starting surface. The cell keeps the untreated lattice, so a modified layer can be strained. Energies have no zero-point, thermal or spin–orbit terms, and none is a barrier. Against measurements, r²SCAN+rVV10 overbound atoms on metals by a mean 12% of their bonds (28% for halogens), where RPBE erred by 5%, and its shifts of levels were off by 38%. Both missed our marks. A rebuilt layer's shift of levels depends on the structure that its search ended in, which all the methods share. In 76 such layers a second search moved it by a mean 22% (0.24 eV) in r²SCAN+rVV10, and by up to 2 eV, with a change of sign. It moved 78 plain overlayers' shifts by a mean 4%, and seven of those by 0.05 to 0.5 eV."}, {"for": ["bare Ir(111), at 15.7 per nm²", "bare Ru(0001), at 15.9 per nm²"], "about": "r²SCAN+rVV10, on the lowest structures that a search on learned potentials and DFT's relaxations found. A mean or a change counts from the starting surface. RPBE and rev-vdW-DF2 are single points on the r²SCAN+rVV10 structures and lattice, and of those only rev-vdW-DF2 has dispersion. The cell keeps the untreated lattice, so a modified layer can be strained. Energies have no zero-point, thermal or spin–orbit terms, and none is a barrier. Against measurements, r²SCAN+rVV10 overbound atoms on metals by a mean 12% of their bonds (28% for halogens), where RPBE erred by 5%, and its shifts of levels were off by 38%. Both missed our marks."}], "members": [{"member": "bare Ag(111), at 13.9 per nm²", "r²SCAN+rVV10": 1.07, "RPBE": 1.06, "rev-vdW-DF2": 1.05}, {"member": "bare Al(111), at 14.5 per nm²", "r²SCAN+rVV10": 1.24, "RPBE": 1.24, "rev-vdW-DF2": 1.29}, {"member": "bare Au(111), at 13.7 per nm²", "r²SCAN+rVV10": 1.98, "RPBE": 1.93, "rev-vdW-DF2": 1.87}, {"member": "bare Co(0001), at 19.0 per nm²", "r²SCAN+rVV10": 0.47, "RPBE": 0.49, "rev-vdW-DF2": 0.56}, {"member": "bare Cu(111), at 18.2 per nm²", "r²SCAN+rVV10": 1.51, "RPBE": 1.72, "rev-vdW-DF2": 1.8}, {"member": "bare Ir(111), at 15.7 per nm²", "r²SCAN+rVV10": 3.25, "RPBE": 2.93, "rev-vdW-DF2": 2.91}, {"member": "bare Pd(111), at 15.3 per nm²", "note": "Its own record lists a doubt.", "r²SCAN+rVV10": 1.45, "RPBE": 1.26, "rev-vdW-DF2": 1.17}, {"member": "bare Rh(111), at 16.1 per nm²", "note": "Its own record lists a doubt.", "r²SCAN+rVV10": 2.28, "RPBE": 2.03, "rev-vdW-DF2": 1.95}, {"member": "bare Ru(0001), at 15.9 per nm²", "r²SCAN+rVV10": 2.48, "RPBE": 2.29, "rev-vdW-DF2": 2.26}], "agreement": {"margin": 0.03, "RPBE against r²SCAN+rVV10": {"on_each_member's_sign": {"agree": 9, "disagree": 0}, "on_each_pair's_order": {"agree": 35, "disagree": 0, "too_close_to_tell": 1}, "mean_difference": -0.0867, "mean_absolute_difference_as_percent_of_the_mean_size": 7.9, "mean_absolute_difference_in_changes_between_members_as_percent_of_their_mean_size": 19.4}, "rev-vdW-DF2 against r²SCAN+rVV10": {"on_each_member's_sign": {"agree": 9, "disagree": 0}, "on_each_pair's_order": {"agree": 35, "disagree": 1}, "mean_difference": -0.0967, "mean_absolute_difference_as_percent_of_the_mean_size": 11.0, "mean_absolute_difference_in_changes_between_members_as_percent_of_their_mean_size": 25.8}}}]}